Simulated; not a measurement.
{"material": "amorphous SiO₂/largely crystalline HfO₂ with an oxide layer of 50% Ac and 50% Zr", "family": "dipole layers between amorphous silica and largely crystalline hafnia", "design": {"dopant": "Zr", "codopant": "Ac", "share": 50}, "added_cations_1e14_per_cm2": {"Ac": 3.63, "Zr": 3.63}, "method": "Learned potentials made this structure. NEP89 quenched the two films, and PET-MAD relaxed them, and then, with every mass set to 25 u, melted the middle of the stack at 5000 K, held it at 3200 K for 4.5 ps, cooled it to 1400 K in 9 ps and then to 100 K, and relaxed it. r²SCAN at 500 eV (PAW, Γ point, dipole correction) then relaxed it for up to 12 steps, towards 0.12 eV/Å. Atoms tagged 0 stayed where the potentials put them, and those tagged 2 moved as one body. The undoped stacks' and crystalline oxides' values were calculated beforehand in the DFT code, with the same PAW files. A threshold shift is the vacuum step of a blank, which is the same stack with a layer of HfO₂, less this stack's.", "check_against_measurements": "This method missed its check: for six elements, differences between mean shifts were 0.32 V off, where 0.25 was allowed and predicting no change gives 0.44. That supports a large change's direction, and not its size. The other quantities are unchecked. No measured shift was compared for Ac. No measured shift was compared for Zr.", "limits": "There is no silicon channel, gate metal or fixed charge, and the layer was put at the interface by hand. The potentials have no explicit long-range electrostatics. PET-MAD's energies favour large dipoles more than r²SCAN's do, so it probably exaggerates differences between layers. The slab's free faces can set its gap. The melt's height is fixed by an assumed volume for each oxide, which the added thickness mostly repeats.", "note": "This is one small glass. Its step scatters from glass to glass by 0.6 to 1.2 V, depending on the layer, so only the mean of many is a prediction. A state's shares are as the DFT code divides it among the atoms, and another division would give other shares.", "zero_of_the_shifts": "The blank only adds HfO₂ to HfO₂, which should shift nothing, yet its vacuum step lies 0.26 ± 0.05 V from that of the stack with no layer, for an unknown cause. So the zero of these shifts is unsure by about that much, and those from the blank were mostly more negative than the measured ones.", "threshold_shift_of_all_cells_V": {"mean": -0.488, "standard_error": 0.071, "cells": 126, "mean_from_the_stack_with_no_layer": -0.225}, "r2SCAN": {"vacuum_step_hafnia_less_silica_eV": -2.666, "slab_gap_eV": 3.697, "highest_filled_state_shares": {"O": 0.95, "Si": 0.03, "Hf": 0.0, "Zr": 0.01, "Ac": 0.02}, "lowest_empty_state_shares": {"O": 0.4, "Si": 0.0, "Hf": 0.6, "Zr": 0.0, "Ac": 0.0}, "threshold_shift_V": 1.283, "largest_force_left_eV_per_angstrom": 0.468, "dopants": {"Ac": {"effective_coordination_number": 5.68, "oxygen_bond_angstrom": 2.538, "share_of_its_oxygens_on_Si": 0.67, "share_of_its_oxygens_on_Hf": 0.38}, "Zr": {"effective_coordination_number": 5.33, "oxygen_bond_angstrom": 2.079, "share_of_its_oxygens_on_Si": 0.61, "share_of_its_oxygens_on_Hf": 0.39}}, "Si_O_Si_bridges": 38, "oxygens_on_one_Si": 20, "O_O_bonds": 0}, "structure_from_the_learned_potentials": {"cell_angstrom": [10.5, 10.5, 30.0], "elements": "O O O O O O O O Si O Si O O O Si O Si O O Si O Si O O Si Si Si O O O Si O O O Si O Si O O O Si O O O O O O O O Si Si Si Si O Si O O O O Si O O Si O Si O Si O O O Si Si Hf O O Hf Hf O O O O Hf O O O O O Hf O Hf O O O O Hf O O Hf O Hf O Hf O O O O O O Hf O O O O Hf Hf Hf O Hf O O Hf O O O Hf O Hf O O O Hf Hf O O Hf O Hf O O O Hf O Hf O O O Zr O O O O O Zr O Ac O Ac Ac Zr O O O Ac O O Zr", "tags": "0010101011011011001010000001111001010101011010001010001011110011101010112121222212122121111211212112121222112222121121221121221221221121111212111111111111111111111111", "positions_angstrom": [[5.346, 7.885, 5.706], [6.791, 5.822, 6.107], [2.28, 3.038, 13.249], [0.037, 2.566, 6.922], [7.314, 5.02, 10.133], [3.437, 4.273, 8.341], [3.166, 6.858, 12.024], [1.665, 0.792, 5.954], [0.625, 8.767, 12.215], [5.842, 0.429, 10.277], [1.586, 2.216, 6.716], [10.222, 3.177, 14.109], [7.986, 0.506, 13.028], [2.336, 8.826, 7.452], [7.109, 10.223, 9.554], [0.925, 5.368, 11.902], [7.77, 0.373, 6.555], [4.191, 5.452, 6.082], [6.433, 2.756, 11.356], [1.474, 7.513, 7.929], [4.299, 1.581, 12.23], [8.383, 5.905, 6.376], [7.542, 0.557, 8.15], [5.347, 9.317, 7.902], [9.937, 8.491, 6.166], [5.214, 8.133, 9.017], [2.143, 9.734, 6.091], [10.346, 7.636, 11.329], [2.086, 9.181, 11.603], [4.684, 4.202, 12.915], [7.61, 10.091, 14.305], [5.153, 6.782, 8.102], [8.458, 3.424, 8.242], [4.588, 7.508, 14.526], [2.932, 2.97, 9.156], [9.719, 2.048, 11.555], [5.375, 6.476, 6.505], [4.711, 8.936, 12.355], [8.534, 5.994, 8.001], [8.423, 10.438, 10.481], [9.028, 3.075, 6.744], [4.299, 2.413, 9.776], [9.923, 5.126, 9.963], [8.937, 9.77, 6.256], [10.295, 10.135, 12.302], [9.098, 7.178, 5.63], [3.725, 9.862, 5.65], [1.899, 6.135, 7.149], [6.681, 8.602, 9.676], [8.52, 4.809, 9.112], [3.457, 8.311, 11.479], [2.922, 4.879, 6.91], [5.168, 9.394, 6.274], [10.449, 7.977, 7.621], [5.558, 7.86, 13.261], [0.84, 8.941, 5.387], [3.937, 8.279, 9.934], [9.821, 5.842, 17.878], [8.897, 9.495, 15.106], [10.264, 4.978, 16.556], [6.382, 10.398, 5.841], [2.355, 1.893, 8.102], [9.077, 0.587, 11.801], [1.838, 3.175, 10.338], [3.926, 2.818, 13.206], [8.192, 1.866, 6.047], [5.259, 1.784, 10.902], [2.261, 3.598, 6.118], [1.42, 6.93, 9.477], [8.988, 4.465, 5.892], [0.422, 6.28, 10.616], [8.748, 3.819, 14.395], [3.952, 2.415, 24.188], [1.564, 0.6, 20.876], [2.663, 4.168, 24.558], [5.473, 7.648, 19.105], [1.286, 4.166, 23.088], [0.164, 9.417, 22.791], [7.944, 5.91, 22.597], [7.938, 9.412, 22.597], [5.781, 7.786, 17.132], [3.948, 9.415, 24.188], [7.645, 2.899, 15.122], [5.417, 5.916, 22.79], [5.102, 7.665, 24.609], [5.561, 3.926, 16.913], [2.69, 9.415, 22.605], [5.683, 4.272, 18.795], [2.128, 8.07, 16.076], [5.901, 2.256, 15.867], [10.026, 8.296, 17.161], [7.908, 7.664, 24.549], [6.815, 2.393, 18.925], [4.359, 5.85, 19.124], [1.285, 7.668, 23.09], [9.681, 9.834, 19.59], [2.657, 0.665, 24.559], [2.918, 9.399, 20.419], [4.309, 9.362, 18.777], [3.954, 5.915, 24.186], [7.107, 0.674, 20.89], [6.537, 4.166, 23.083], [4.145, 0.654, 20.54], [10.349, 7.668, 24.613], [5.104, 4.165, 24.61], [2.66, 7.668, 24.561], [9.015, 5.129, 15.482], [1.637, 9.31, 18.836], [9.197, 9.415, 24.18], [2.694, 5.919, 22.604], [0.166, 2.417, 22.792], [5.413, 9.417, 22.793], [4.324, 3.25, 19.777], [9.199, 2.416, 24.181], [5.616, 0.58, 19.142], [0.496, 0.617, 18.87], [5.1, 0.666, 24.612], [2.845, 2.299, 20.531], [7.907, 0.668, 24.546], [10.347, 0.666, 24.61], [8.012, 5.914, 20.505], [4.23, 2.376, 14.775], [7.91, 4.168, 24.558], [6.768, 7.629, 20.918], [6.53, 0.667, 23.08], [7.941, 2.424, 22.597], [8.102, 9.273, 20.512], [0.169, 5.918, 22.797], [10.351, 4.164, 24.612], [9.77, 2.089, 19.628], [1.284, 0.666, 23.088], [9.198, 5.914, 24.183], [1.737, 2.386, 18.814], [1.526, 7.69, 20.902], [6.533, 7.667, 23.08], [4.05, 7.732, 20.703], [2.828, 6.075, 20.495], [0.792, 8.201, 13.744], [10.348, 3.493, 17.246], [2.692, 2.413, 22.606], [0.304, 7.667, 18.871], [5.414, 2.417, 22.792], [8.051, 2.546, 20.48], [1.747, 4.128, 20.905], [0.334, 0.564, 16.928], [6.957, 5.986, 18.808], [0.647, 9.306, 15.601], [6.134, 6.592, 12.504], [1.179, 5.12, 15.834], [2.126, 0.098, 15.135], [1.455, 5.91, 19.043], [8.17, 4.509, 13.07], [0.363, 4.034, 19.173], [6.503, 0.323, 15.247], [2.474, 6.296, 14.118], [6.853, 8.64, 13.954], [1.548, 2.334, 15.671], [7.911, 7.436, 16.247], [6.555, 4.681, 11.937], [6.773, 4.206, 20.893], [9.257, 7.444, 20.16], [6.849, 9.426, 18.981], [4.14, 9.381, 16.074], [5.023, 1.094, 17.332], [9.313, 4.387, 20.412], [0.687, 3.353, 11.93]]}, "structure_after_r2SCAN": {"cell_angstrom": [10.5, 10.5, 30.0], "elements": "O O O O O O O O Si O Si O O O Si O Si O O Si O Si O O Si Si Si O O O Si O O O Si O Si O O O Si O O O O O O O O Si Si Si Si O Si O O O O Si O O Si O Si O Si O O O Si Si Hf O O Hf Hf O O O O Hf O O O O O Hf O Hf O O O O Hf O O Hf O Hf O Hf O O O O O O Hf O O O O Hf Hf Hf O Hf O O Hf O O O Hf O Hf O O O Hf Hf O O Hf O Hf O O O Hf O Hf O O O Zr O O O O O Zr O Ac O Ac Ac Zr O O O Ac O O Zr", "tags": "0010101011011011001010000001111001010101011010001010001011110011101010112121222212122121111211212112121222112222121121221121221221221121111212111111111111111111111111", "positions_angstrom": [[5.346, 7.885, 5.706], [6.791, 5.822, 6.107], [2.26, 2.978, 13.13], [0.037, 2.566, 6.922], [7.328, 5.02, 10.146], [3.437, 4.273, 8.341], [3.12, 6.874, 11.898], [1.665, 0.792, 5.954], [0.633, 8.703, 12.222], [5.916, 0.439, 10.278], [1.586, 2.216, 6.716], [10.131, 3.082, 13.892], [7.982, 0.507, 12.913], [2.336, 8.826, 7.452], [7.136, 10.184, 9.53], [0.919, 5.337, 11.893], [7.77, 0.373, 6.555], [4.191, 5.452, 6.082], [6.426, 2.786, 11.368], [1.474, 7.513, 7.929], [4.346, 1.54, 12.21], [8.383, 5.905, 6.376], [7.542, 0.557, 8.15], [5.347, 9.317, 7.902], [9.937, 8.491, 6.166], [5.214, 8.133, 9.017], [2.143, 9.734, 6.091], [10.32, 7.602, 11.328], [2.042, 9.203, 11.562], [4.605, 4.199, 12.916], [7.636, 10.033, 14.152], [5.153, 6.782, 8.102], [8.458, 3.424, 8.242], [4.654, 7.488, 14.451], [2.932, 2.97, 9.156], [9.736, 1.955, 11.4], [5.375, 6.476, 6.505], [4.665, 8.967, 12.285], [8.534, 5.994, 8.001], [8.49, 10.3, 10.419], [9.028, 3.075, 6.744], [4.298, 2.406, 9.782], [9.925, 5.088, 9.972], [8.937, 9.77, 6.256], [10.284, 10.065, 12.355], [9.098, 7.178, 5.63], [3.725, 9.862, 5.65], [1.899, 6.135, 7.149], [6.675, 8.575, 9.677], [8.52, 4.809, 9.112], [3.415, 8.348, 11.414], [2.922, 4.879, 6.91], [5.168, 9.394, 6.274], [10.449, 7.977, 7.621], [5.538, 7.894, 13.14], [0.84, 8.941, 5.387], [3.904, 8.328, 9.876], [10.304, 5.569, 17.814], [8.935, 9.453, 14.956], [10.466, 4.69, 16.461], [6.382, 10.398, 5.841], [2.355, 1.893, 8.102], [9.111, 0.502, 11.723], [1.826, 3.192, 10.304], [3.904, 2.766, 13.157], [8.192, 1.866, 6.047], [5.289, 1.778, 10.878], [2.261, 3.598, 6.118], [1.405, 6.92, 9.474], [8.988, 4.465, 5.892], [0.419, 6.263, 10.609], [8.711, 3.72, 14.348], [4.488, 2.226, 24.011], [2.066, 0.437, 20.741], [3.199, 3.979, 24.381], [5.968, 7.476, 18.968], [1.822, 3.978, 22.911], [0.7, 9.229, 22.615], [8.48, 5.722, 22.42], [8.474, 9.223, 22.42], [6.05, 7.65, 16.98], [4.484, 9.226, 24.012], [7.642, 2.737, 15.017], [5.953, 5.727, 22.613], [5.638, 7.476, 24.432], [5.676, 3.68, 16.931], [3.226, 9.227, 22.428], [6.032, 4.171, 18.757], [1.95, 7.814, 16.416], [5.903, 2.091, 15.75], [9.954, 8.023, 17.003], [8.444, 7.475, 24.373], [7.077, 2.24, 18.869], [4.769, 5.838, 18.731], [1.821, 7.479, 22.913], [10.252, 9.564, 19.412], [3.193, 0.477, 24.383], [3.375, 9.165, 20.284], [4.806, 9.182, 18.753], [4.49, 5.726, 24.009], [7.618, 0.456, 20.726], [7.073, 3.978, 22.906], [4.66, 0.659, 20.3], [10.885, 7.479, 24.436], [5.64, 3.977, 24.434], [3.196, 7.479, 24.384], [9.115, 4.862, 15.548], [2.183, 9.215, 18.646], [9.733, 9.226, 24.004], [3.23, 5.73, 22.428], [0.702, 2.229, 22.615], [5.949, 9.229, 22.616], [4.55, 3.768, 20.134], [9.735, 2.228, 24.005], [6.132, 0.336, 18.986], [0.951, 0.467, 18.768], [5.636, 0.478, 24.436], [3.314, 2.192, 20.352], [8.443, 0.479, 24.369], [10.883, 0.478, 24.433], [8.55, 5.753, 20.293], [4.172, 2.317, 14.733], [8.446, 3.98, 24.382], [7.298, 7.434, 20.764], [7.066, 0.478, 22.904], [8.476, 2.236, 22.421], [8.65, 9.035, 20.308], [0.705, 5.73, 22.62], [10.887, 3.976, 24.435], [10.194, 1.855, 19.525], [1.819, 0.478, 22.911], [9.734, 5.726, 24.007], [2.221, 2.246, 18.625], [2.088, 7.519, 20.752], [7.069, 7.478, 22.903], [4.573, 7.492, 20.564], [3.373, 5.804, 20.264], [0.848, 8.056, 13.718], [10.576, 3.213, 17.161], [3.228, 2.224, 22.429], [0.789, 7.523, 18.391], [5.95, 2.229, 22.615], [8.478, 2.365, 20.317], [2.033, 3.916, 20.785], [0.493, 0.309, 16.877], [7.38, 5.76, 18.651], [0.623, 9.108, 15.549], [6.013, 6.61, 12.328], [1.304, 4.797, 15.604], [2.222, -0.242, 15.077], [1.949, 5.72, 18.876], [8.011, 4.638, 13.233], [0.81, 3.902, 19.022], [6.485, 0.194, 15.074], [2.645, 5.998, 13.924], [6.938, 8.584, 13.708], [1.55, 2.07, 15.43], [7.97, 7.216, 15.799], [6.507, 4.711, 11.919], [7.256, 4.047, 20.756], [9.786, 7.232, 19.924], [7.377, 9.205, 18.805], [4.157, 9.163, 16.205], [5.291, 0.887, 17.283], [9.749, 4.158, 20.247], [0.628, 3.322, 11.842]]}, "run_times": ["melt and quench of 2 cells with the learned potential PET-MAD, 64 runs (166 atoms): 3,029 to 5,940 s each on 4 vCPUs (AMD EPYC, Intel Xeon).", "r²SCAN relaxation, 128 runs (166 atoms): 300 to 3,095 s each on 16 vCPUs (AMD EPYC, Intel Xeon).", "HSE06 single point, 4 runs (166 atoms): 790 to 1,558 s each on 16 vCPUs (AMD EPYC, Intel Xeon)."]}